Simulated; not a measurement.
{"formula": "Mg6Rh5Cu", "space_group": "Immm", "property": "relaxed structure and formation energy", "method": {"name": "r²SCAN", "program": "dft", "known_error": "On alloys and other crystals with few anions or none in our tests, it missed measured formation enthalpies by 0.05 eV per atom and volumes by 1.5% on average. Its competing phases and elements may have used any of our builds. Put on one zero, their energies agreed within 0.13 meV per atom in nine of ten, but about one magnetic run in fifty ended in another state."}, "notes": ["A learned potential took the relaxation's first steps, and DFT finished it. No distortion of lower symmetry was looked for, except any that an order of spins or orbitals brings, so the crystal may be unstable against one.", "The hull is built from a list of measured and predicted phases of these elements, in the same method. Most of those were relaxed by a learned potential and then loosely by DFT, which in a few left the potential's cell as it was.", "In our tests the cohesive energies of 22 transition metals missed by 0.4 eV per atom on average, and a compound carries its elements' errors in proportion.", "The states at the Fermi level are averaged over about 0.1 eV.", "A label such as Mg1 counts that element's sites, in the structure's order.", "The formation energy is relative to hcp Mg, fcc Rh and fcc Cu.", "Our list of phases has no other structure of this formula, so none was compared."], "values": {"formation_energy_eV_per_atom": -0.441, "energy_above_hull_meV_per_atom": 0, "cohesive_energy_eV_per_atom": 3.89, "band_gap_eV": 0.0, "states_at_fermi_level_per_eV_per_atom": 0.39, "unenhanced_sommerfeld_coefficient_mJ_per_K2_per_mol_of_atoms": 0.92, "density_g_per_cm3": 6.79, "volume_Å3_per_atom": 14.75, "magnetic_order": "none", "dimensions_of_bonding": 3, "is_polar": false, "nearest_neighbours_Å": {"Mg–Rh": 2.64, "Mg–Cu": 2.7}, "neighbours": {"Mg1": "6 Rh (2 at 2.64 and 4 at 2.65 Å), 2 Cu at 2.70 Å and 5 Mg (1 at 3.03 and 4 at 3.10 Å)", "Mg2": "7 Rh (3 at 2.66, 3 at 2.69 and 1 at 2.71 Å), 1 Cu at 2.72 Å and 6 Mg at 3.03 to 3.17 Å", "Rh1": "8 Mg (4 at 2.65 and 4 at 2.69 Å), 4 Rh at 3.08 Å and 2 Cu at 3.12 Å", "Rh2": "8 Mg (2 at 2.65 and 6 at 2.66 Å) and 6 Rh (2 at 3.08, 2 at 3.12 and 2 at 3.13 Å)", "Rh3": "8 Mg (2 at 2.64, 4 at 2.69 and 2 at 2.71 Å), 2 Cu at 3.02 Å and 4 Rh (2 at 3.12 and 2 at 3.13 Å)", "Cu": "8 Mg (4 at 2.70 and 4 at 2.72 Å) and 6 Rh (4 at 3.02 and 2 at 3.12 Å)"}, "lowest_mixture_of_other_formulas": [{"formula": "Mg4Rh3Cu", "space_group": "I4/mmm", "share_of_atoms": 0.667, "formation_energy_eV_per_atom": -0.419, "structure_is_from": "Alexandria"}, {"formula": "MgRh", "space_group": "Pm-3m", "share_of_atoms": 0.333, "formation_energy_eV_per_atom": -0.467, "structure_is_from": "the Materials Project"}], "energy_above_that_mixture_meV_per_atom": -6}, "structure": {"cell": {"a": 4.346, "b": 6.244, "c": 13.05}, "sites": [["Mg", "4g", 0, 0.2423, 0], ["Mg", "8l", 0, 0.2538, 0.331], ["Rh", "2b", 0, 0.5, 0.5], ["Rh", "4i", 0, 0, 0.1669], ["Rh", "4j", 0.5, 0, 0.3397], ["Cu", "2c", 0.5, 0.5, 0]], "relaxed_in": "r²SCAN", "before_relaxation": {"source": "a calculated one from the Alexandria database", "space_group": "Immm", "cell": {"a": 4.379, "b": 6.34, "c": 13.186}, "sites": [["Mg", "4g", 0, 0.242, 0], ["Mg", "8l", 0, 0.2539, 0.3306], ["Rh", "2b", 0, 0.5, 0.5], ["Rh", "4i", 0, 0, 0.1666], ["Rh", "4j", 0.5, 0, 0.3403], ["Cu", "2c", 0.5, 0.5, 0]]}}, "notes_on_the_results": {"notes": ["The relaxed crystal is itself among the listed phases, one from Alexandria.", "No lower state came from starting with parallel spins."]}, "run_times": {"relaxation_and_ground_state": ["The learned potential PET-MAD, first guess at the structure, which DFT may not use (12 atoms): 13 s on 4 vCPUs (AMD EPYC).", "r²SCAN single point, 5 runs (12 atoms): from 11 s (192 k-points, light settings) to 38 s (192 k-points, spin-polarised, light settings) on 4 vCPUs, summing to 1.7 min.", "r²SCAN relaxation (12 atoms, 192 k-points, 5 steps): 27 s on 4 vCPUs (Intel Xeon Platinum 8488C).", "r²SCAN single point with band energies (12 atoms, 243 k-points, bands at 220 k-points): 36 s on 4 vCPUs (Intel Xeon 6975P-C).", "Together these used 12 vCPU-minutes."]}}